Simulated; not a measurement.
{"formula": "La9Mg2In", "space_group": "P4/mmm", "property": "relaxed structure and formation energy", "method": {"name": "r²SCAN", "program": "dft", "known_error": "On alloys and other crystals with few anions or none in our tests, it missed measured formation enthalpies by 0.05 eV per atom and volumes by 1.5% on average. Its competing phases and elements may have used any of our builds. Put on one zero, their energies agreed within 0.13 meV per atom in nine of ten, but about one magnetic run in fifty ended in another state."}, "notes": ["DFT took every step of the relaxation. No distortion of lower symmetry was looked for, except any that an order of spins or orbitals brings, so the crystal may be unstable against one.", "The hull is built from a list of measured and predicted phases of these elements, in the same method. Most of those were relaxed by a learned potential and then loosely by DFT, which in a few left the potential's cell as it was.", "The states at the Fermi level are averaged over about 0.1 eV.", "A label such as La1 counts that element's sites, in the structure's order.", "The formation energy is relative to double hcp La, hcp Mg and tetragonal In.", "Our list of phases has no other structure of this formula, so none was compared."], "caution": "Some of these results are doubtful; see the notes after them.", "values": {"formation_energy_eV_per_atom": -0.095, "energy_above_hull_meV_per_atom": 86, "cohesive_energy_eV_per_atom": 3.53, "band_gap_eV": 0.0, "states_at_fermi_level_per_eV_per_atom": 1.1, "unenhanced_sommerfeld_coefficient_mJ_per_K2_per_mol_of_atoms": 2.6, "density_g_per_cm3": 5.8, "volume_Å3_per_atom": 33.71, "magnetic_order": "none", "dimensions_of_bonding": 3, "is_polar": false, "nearest_neighbours_Å": {"La–La": 3.44, "La–In": 3.48, "La–Mg": 3.53}, "neighbours": {"La1": "10 La (8 at 3.48 and 2 at 3.75 Å) and 4 In at 4.11 Å", "La2": "4 Mg at 3.53 Å and 10 La (4 at 3.66, 2 at 4.06 and 4 at 4.11 Å)", "La3": "9 La (4 at 3.44, 4 at 3.66 and 1 at 3.75 Å) and 4 Mg at 4.12 Å", "La4": "10 La at 3.44 to 4.11 Å, 2 In at 3.48 Å and 2 Mg at 3.57 Å", "Mg": "12 La (4 at 3.53, 4 at 3.57 and 4 at 4.12 Å), 1 In at 3.98 Å and 1 Mg at 4.00 Å", "In": "12 La (8 at 3.48 and 4 at 4.11 Å) and 2 Mg at 3.98 Å"}, "lowest_mixture_of_other_formulas": [{"formula": "La4Mg", "space_group": "I4/mmm", "share_of_atoms": 0.556, "formation_energy_eV_per_atom": -0.065, "structure_is_from": "the Materials Project"}, {"formula": "La3In", "space_group": "P6_3/mmc", "share_of_atoms": 0.333, "formation_energy_eV_per_atom": -0.392, "structure_is_by_analogy": true}, {"formula": "LaMg", "space_group": "Pm-3m", "share_of_atoms": 0.111, "formation_energy_eV_per_atom": -0.125, "structure_is_from": "the Materials Project"}], "energy_above_that_mixture_meV_per_atom": 86, "lower_form_from_a_second_start": {"space_group": "P4/mmm", "cell": {"a": 5.118, "c": 15.326}, "sites": [["La", "1a", 0, 0, 0], ["La", "2e", 0, 0.5, 0.5], ["La", "2g", 0, 0, 0.3341], ["La", "4i", 0, 0.5, 0.1636], ["Mg", "2h", 0.5, 0.5, 0.3329], ["In", "1c", 0.5, 0.5, 0]]}}, "structure": {"cell": {"a": 5.818, "c": 11.948}, "sites": [["La", "1a", 0, 0, 0], ["La", "2e", 0, 0.5, 0.5], ["La", "2g", 0, 0, 0.3143], ["La", "4i", 0, 0.5, 0.1602], ["Mg", "2h", 0.5, 0.5, 0.3327], ["In", "1c", 0.5, 0.5, 0]], "relaxed_in": "r²SCAN", "before_relaxation": {"source": "a calculated one from the Alexandria database", "space_group": "P4/mmm", "cell": {"a": 5.9, "c": 11.477}, "sites": [["La", "1a", 0, 0, 0], ["La", "2e", 0, 0.5, 0.5], ["La", "2g", 0, 0, 0.3337], ["La", "4i", 0, 0.5, 0.1638], ["Mg", "2h", 0.5, 0.5, 0.3325], ["In", "1c", 0.5, 0.5, 0]]}}, "notes_on_the_results": {"notes": ["Started from a learned potential's guess instead, DFT relaxes the crystal into another form, with space group P4/mmm and 33.45 Å³ per atom, which is 56 meV per atom lower, and which the energy above the hull doesn't count.", "Neighbours in that form: La1 has 8 La at 3.58 Å and 4 In at 3.62 Å [cuboctahedron]. La2 has 8 La (4 at 3.61 and 4 at 3.62 Å) and 4 Mg at 3.62 Å [cuboctahedron]. La3 has 8 La (4 at 3.61 and 4 at 3.66 Å) and 4 Mg at 3.62 Å [cuboctahedron]. La4 has 8 La (2 at 3.58, 4 at 3.62 and 2 at 3.66 Å), 2 In at 3.58 Å and 2 Mg at 3.64 Å [cuboctahedron]. Mg has 12 La (8 at 3.62 and 4 at 3.64 Å) [cuboctahedron]. In has 12 La (8 at 3.58 and 4 at 3.62 Å) [cuboctahedron].", "The other values and the later notes are of the crystal, and not of that form.", "The La₃In in the mixture lies 6 meV per atom below a measured form, which is in space group Pm-3m (COD 1538828).", "No lower state came from starting with parallel or opposed spins."]}, "run_times": {"relaxation_and_ground_state": ["The learned potential PET-MAD, first guess at the structure, which DFT may not use (12 atoms): 14 s on 4 vCPUs (AMD EPYC).", "r²SCAN single point, 33 runs (12 atoms): from 19 s (128 k-points, light settings) to 2.0 min (128 k-points, spin-polarised, light settings) on 4 vCPUs (Intel Xeon), summing to 34 min.", "r²SCAN single point, 11 runs (spin-polarised): from 19 s to 87 s (both of those: 12 atoms, 128 k-points, light settings) on 16 vCPUs, summing to 8.2 min.", "r²SCAN relaxation, 6 runs (12 atoms): from 15 s (100 k-points, 7 steps) to 90 s (100 k-points, spin-polarised, 6 steps) on 16 vCPUs (Intel Xeon), summing to 4.6 min.", "r²SCAN single point with band energies (12 atoms, 128 k-points, bands at 65 k-points): 24 s on 16 vCPUs (Intel Xeon).", "Together these used 5.8 vCPU-hours."]}}